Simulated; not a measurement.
{"formula": "FePt3", "space_group": "Pm-3m", "property": "lattice thermal conductivity", "of": {"temperature_K": 600}, "method": {"name": "the phonons' Boltzmann equation with three-phonon, four-phonon and isotope scattering but none by electrons or spins, and wave-like tunnelling between branches, on forces from r²SCAN", "program": "The DFT code, phono3py 4.13 and FourPhonon 1.3, with our own scripts for the force constants", "known_error": "In our test on six metals, against the lattice's part in published calculations that have the electrons' scattering, three came within 15% and three were about 2 to 4 times too high, and four carbides and nitrides that we checked for their high values were 4 to 9 times too high."}, "notes": ["The conductivity is a mean over directions, for the perfect lattice as it is at 0 K, whether or not that survives to this temperature.", "The force constants were fitted to the forces in 54 randomly displaced supercells, without the long-range forces of Born charges, which need a gap.", "In r²SCAN the crystal has no gap, or one of under 0.1 eV. Heat that electrons carry, which is most of a good metal's, is left out, and so is their scattering of phonons. In our test, InAs, InSb and black phosphorus, whose calculated gaps are under 0.1 eV, came within 13% of their measured conductivities. Cu, TiC and θ-TaN came within 15% of the lattice's part in published calculations that have that scattering, but W was 4 times as high. Al was about 2 to 3.5 times as high as published even without it.", "The strongest bonds set the cubic forces' share, which says little of a loosely held atom.", "The carriers' medians are weighted by the heat that each mode carries, and that of the free path needn't be the product of the other two. These medians follow whichever modes still carry the heat, so more scattering can raise them.", "Branches are counted from the lowest at each wavevector.", "The phonons' mesh has 3,375 wavevectors, and a listed mode's share of the heat is that of all its equivalent wavevectors together. The modes nearest Γ also stand for the longer waves that the mesh misses, so their shares, and those of the lowest frequencies, depend on the mesh.", "Tunnelling between branches is in the conductivity, and is left out of the shares of the heat and of the medians. Tunnelling isn't calculated again for any figure in grains, with one isotope or without four-phonon scattering.", "The grains' walls are taken to scatter every phonon.", "The heat capacity and the diffusivity too are the vibrations' alone.", "The supercells' electrons are smeared by 0.2 eV, which weakens any anomaly that comes from the Fermi surface.", "Wavevectors q are in the reciprocal axes of the conventional cell.", "The values leave out spin–orbit coupling.", "The remaining notes are on the crystal's structure and ground state.", "A non-collinear magnetic order, of which none was calculated, may be lower.", "r²SCAN can give a metal moments that are too large, or that the real one lacks, and can choose the wrong order."], "caution": "Some of these results are doubtful; see the notes after them.", "structure": {"cell": {"a": 3.884}, "sites": [["Fe", "1a", 0, 0, 0], ["Pt", "3c", 0, 0.5, 0.5]], "relaxed_in": "r²SCAN", "starting_structure": "a measured one from the Crystallography Open Database"}, "values": {"conductivity_W_per_m_K": 2.6, "isotopically_pure_conductivity_W_per_m_K": 2.6, "conductivity_in_100_nm_grains_W_per_m_K": 2.1, "lattice_thermal_diffusivity_mm2_per_s": 0.92, "isochoric_heat_capacity_MJ_per_m3_K": 2.8, "heat_carriers": {"median_free_path_nm": 6.4, "median_speed_km_per_s": 1.9, "median_lifetime_ps": 2.9, "percent_of_heat_capacity_that_carries_half_the_heat": 2.3}, "frequency_below_which_heat_is_carried_cm-1": {"50%": 64, "90%": 139}, "percent_of_heat_by_frequency_cm-1": {"0 to 20": 5, "20 to 40": 26, "40 to 60": 15, "60 to 80": 17, "80 to 100": 11, "100 to 120": 6, "120 to 140": 11, "140 to 160": 7, "over 160": 3}, "percent_of_heat_by_branch": {"1": 20, "2": 18, "3": 36, "4": 4, "5": 2, "6": 9, "7 to 12": 12}, "modes_that_carry_the_most_heat": [{"branch": 3, "at": "q = (1/15, 0, 0)", "equivalent_wavevectors": 6, "frequency_cm-1": 25, "speed_km_per_s": 4.3, "lifetime_ps": 65, "percent_of_heat": 11.5}, {"branch": 3, "at": "q = (1/15, 1/15, 0)", "equivalent_wavevectors": 12, "frequency_cm-1": 37, "speed_km_per_s": 4.4, "lifetime_ps": 13, "percent_of_heat": 4.1}, {"branch": 3, "at": "q = (2/15, 1/15, 0)", "equivalent_wavevectors": 24, "frequency_cm-1": 56, "speed_km_per_s": 4.0, "lifetime_ps": 6.4, "percent_of_heat": 2.6}, {"branch": 1, "at": "q = (1/15, 1/15, 0)", "equivalent_wavevectors": 12, "frequency_cm-1": 16, "speed_km_per_s": 1.9, "lifetime_ps": 42, "percent_of_heat": 2.5}, {"branch": 3, "at": "q = (2/15, 1/15, 1/15)", "equivalent_wavevectors": 24, "frequency_cm-1": 62, "speed_km_per_s": 4.0, "lifetime_ps": 4.2, "percent_of_heat": 1.7}, {"branch": 3, "at": "q = (1/15, 1/15, 1/15)", "equivalent_wavevectors": 8, "frequency_cm-1": 46, "speed_km_per_s": 4.4, "lifetime_ps": 8.8, "percent_of_heat": 1.7}, {"branch": 1, "at": "q = (2/15, 1/15, 0)", "equivalent_wavevectors": 24, "frequency_cm-1": 27, "speed_km_per_s": 2.2, "lifetime_ps": 11, "percent_of_heat": 1.4}, {"branch": 2, "at": "q = (1/15, 1/15, 0)", "equivalent_wavevectors": 12, "frequency_cm-1": 20, "speed_km_per_s": 2.5, "lifetime_ps": 14, "percent_of_heat": 1.3}], "heat_capacity_weighted_anharmonic_linewidth_percent_of_frequency": 4.1, "cubic_forces_at_classical_thermal_displacements_percent_of_harmonic": 23, "four_phonon_percent_of_heat_carrying_phonons_scattering": 12, "tunnelling_percent_of_conductivity": 7}, "ground_state": {"method": "r²SCAN", "program": "dft", "energy_above_hull_meV_per_atom": 0, "magnetic_order": "antiferromagnetic"}, "notes_on_the_results": {"notes": ["The forces are those of its antiferromagnetic order at 0 K. Its spins then have less symmetry than the crystal, so the fit averages the force constants over their domains, and misses the harmonic forces by 3.2%. Heat that the spins carry is left out, and so is their scattering of phonons.", "The conductivity would be 14% higher without four-phonon scattering, and unchanged in the relaxation-time approximation.", "Our own correction for the longest sound waves, which phono3py's mesh samples poorly, gives 9% of the conductivity.", "At 600 K its phonons are strongly damped. Heat then also shifts their frequencies, which is left out, and can change the value by a third or more.", "A separate calculation of its harmonic spectrum, by frozen waves, found no imaginary mode at its own wavevectors.", "The remaining notes are on the crystal's structure and ground state.", "Learned potentials relaxed some other structures of this formula and put them higher, and DFT didn't calculate them, so one may still be lower.", "In its magnetic order, a distortion strains the crystal by up to 0.8%, which is averaged out in the structure that is given."]}, "run_times": {"this_property": ["Drawing of randomly displaced supercells: 1 s on 4 vCPUs (AMD EPYC).", "r²SCAN single point, 58 runs (spin-polarised): from 67 s (24 atoms, 45 k-points) to 16 min (40 atoms, 4×4×4 k-mesh) on 16 vCPUs, summing to 4.6 h.", "phono3py and FourPhonon, phonon Boltzmann transport with three-phonon scattering and randomly sampled four-phonon processes, after a fit of force constants to given forces (4 atoms, 3,375 three-phonon q-points): 77 s on 16 vCPUs (AMD EPYC).", "Together these used 73 vCPU-hours."]}}